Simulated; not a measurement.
{"formula": "BaIr4Se8", "space_group": "C2/m", "property": "Bader charges", "method": {"name": "r²SCAN, with Bader's analysis of the density", "program": "our DFT code", "known_error": "In our tests on over 100 crystals, our DFT code's and VASP's mean charges of an element differed by 0.01 e in the median, and by about 0.3 e at most, in perchlorates, where our DFT code's match a calculation with all the electrons."}, "notes": ["Sites are numbered by element in the order of the structure's list, and are given only where an element's atoms differ by 0.05 e or more.", "A Bader charge is not an oxidation state: in a salt it's usually smaller, and in an alloy it also counts how the atoms share the space.", "Our own script averages the atoms' charges, and gives any maximum of the density on a bond between two like atoms of a non-metal or metalloid to those atoms.", "The values leave out spin–orbit coupling."], "structure": {"cell": {"a": 16.099, "b": 3.817, "c": 11.593, "beta": 128.46}, "sites": [["Ba", "2a", 0, 0, 0], ["Ir", "4i", 0.1333, 0, 0.4651], ["Ir", "4i", 0.3343, 0, 0.1792], ["Se", "4i", 0.0477, 0, 0.7639], ["Se", "4i", 0.2966, 0, 0.932], ["Se", "4i", 0.3341, 0, 0.6503], ["Se", "4i", 0.3936, 0, 0.4283]], "relaxed_in": "r²SCAN", "starting_structure": "a calculated one from the Alexandria database"}, "values": {"mean_charges_e": {"Ba": 1.45, "Ir": 0.26, "Se": -0.31}, "charges_of_unlike_sites_e": {"Se1": -0.31, "Se2": -0.46, "Se3": -0.43, "Se4": -0.05}, "mean_basin_volumes_Å3": {"Ba": 27.4, "Ir": 17.7, "Se": 22.6}}, "ground_state": {"method": "r²SCAN", "program": "our DFT code", "energy_above_hull_meV_per_atom": 0, "magnetic_order": "none"}, "notes_on_the_results": {"notes": ["The remaining notes are on the crystal's structure and ground state.", "At its size, the gap in r²SCAN is typically 20 to 40% too narrow, by our tests, and can be under half the real one."]}, "run_times": {"this_property": ["Our DFT code, r²SCAN single point with Bader charges (13 atoms, 144 k-points): 39 s on 4 vCPUs (AMD EPYC)."]}}